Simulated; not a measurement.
{"formula": "BaGe3", "space_group": "P6_3/mmc", "property": "surface energy and work function", "of": {"face": "(0 0 0 1)", "termination": "BaGe3, with BaGe3 at 2.57 Å beneath it as cut"}, "method": {"name": "r²SCAN on a slab", "program": "dft", "known_error": "In our r²SCAN tests, work functions were 0.2 eV too low on average and up to 0.7 (37 faces of 16 crystals), and five elements' mean surface energies within 21% of measurement; compounds' are untested."}, "notes": ["The surface stress is rough: in our test on one face of a metal, it went from 0.8 to 1.9 N/m with the mesh and the thickness.", "The cut breaks 14.8 Ba–Ge (3.56 Å) bonds per nm², besides 14.8 Ge–Ge (2.97 Å) contacts, for the two new faces together.", "The slab is bare and stoichiometric. A learned potential (PET-OMat) chose its cut and starting positions, from which r²SCAN relaxed it. A reconstruction may have been missed, and no other thickness was tried."], "caution": "Some of these results are doubtful; see the notes after them.", "values": {"surface_energy_J_per_m2": 0.37, "work_function_eV": 3.2, "tensile_surface_stress_averaged_over_directions_N_per_m": -0.4, "outer_atoms_move_out_from_slab_middle_A": {"Ba": -0.32, "Ge": -0.24}}, "structure": {"cell": {"a": 6.849, "c": 5.131}, "sites": [["Ba", "2c", "1/3", "2/3", 0.25], ["Ge", "6h", 0.8746, 0.7492, 0.25]], "relaxed_in": "r²SCAN", "starting_structure": "a calculated one from the Materials Project", "slab": {"atoms": 24, "thickness_A": 15.4, "surface_cell": {"a": 6.85, "b": 6.85, "gamma": 120.0}}}, "ground_state": {"method": "r²SCAN", "program": "dft", "energy_above_hull_meV_per_atom": 83, "magnetic_order": "none"}, "notes_on_the_results": {"notes": ["The atoms of so soft a crystal can stay where the learned potential left them, with forces under the limit, so the outer atoms' moves are unsure.", "The remaining notes are on the crystal's structure and ground state.", "Learned potentials relaxed some other structures of this formula and put them higher, and DFT didn't calculate them, so one may still be lower."]}, "run_times": {"this_property": ["The learned potential PET-OMat, first guess at the structure, which DFT may not use (8 atoms): 9 s on 4 vCPUs (AMD EPYC).", "The learned potential PET-OMat, screening and relaxations of candidate slabs, 3 runs (at most 112 atoms): from 22 s (1 face) to 4.5 min (12 faces) on 16 vCPUs (AMD EPYC), summing to 5.3 min.", "r²SCAN relaxation in a fixed cell, 3 runs (24 atoms, cell with vacuum): from 23 s to 43 s (both of those: 36 k-points, 7 steps) on 16 vCPUs (AMD EPYC), summing to 1.7 min.", "r²SCAN single point, 3 runs (24 atoms, cell with vacuum): from 17 s (64 k-points) to 36 s (88 k-points) on 16 vCPUs (AMD EPYC), summing to 84 s.", "r²SCAN single point, 3 runs (8 atoms): from 18 s (832 k-points) to 67 s (1,088 k-points) on 4 vCPUs (AMD EPYC), summing to 2.3 min.", "Together these used 2.4 vCPU-hours.", "These runs were for 3 cuts of its faces together."]}}